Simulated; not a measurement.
{"formula": "Sc8NiGa2", "space_group": "C2/m", "property": "magnetic ground state among collinear orders", "method": {"name": "r²SCAN", "program": "dft", "known_error": "On metals of V to Ni other than oxides and halides in our tests, it told rightly whether a magnet has a net moment or is an antiferromagnet in 82 of 96, made strong magnets' net moments 14% too large on average, and gave moments to 13 of 22 that have no magnetic order. Its competing phases and elements may have used any of our builds. Put on one zero, their energies agreed within 0.13 meV per atom in nine of ten, but about one magnetic run in fifty ended in another state."}, "notes": ["The moments are spins alone, and a site's is that within a sphere whose radius is about 0.4 of its atom's shortest bond.", "A label such as Sc1 counts that element's sites, in the structure's order.", "Plain r²SCAN's moments in the antiferromagnetic metals that we tested were about right where the measured ones are large, but 1 to 2 μB too high where those are about 2 μB or less. Plain r²SCAN also gives moments, small or large, to many metals that have no magnetic order."], "caution": "Some of these results are doubtful; see the notes after them.", "values": {"magnetic_order": "antiferromagnetic", "kind_of_order_is_decided_in_this_method": true, "net_moment_μB_per_formula_unit": 0.0, "site_moments_μB": {"Sc1": [0.18, -0.18], "Sc2": [0.04, -0.04], "Sc3": [0.14, -0.14], "Sc4": [0.04, -0.04], "Ni": [0.48, -0.48]}, "list_of_orders": [{"order": "parallel spins", "energy_meV_per_magnetic_atom": 0}, {"order": "spins opposed in all of the Sc1–Sc3 pairs at 3.32 Å, none of the Ni–Ni pairs at 4.61 Å, all of the Sc1–Sc1 pairs at 5.75 Å and none of the Ni–Ni pairs at 6.15 Å", "energy_meV_per_magnetic_atom": 15.8}, {"order": "the ground state's order (spins opposed in none of the Ni–Ni pairs at 4.61 Å, all of the Sc1–Sc1 pairs at 5.75 Å and none of the Ni–Ni pairs at 6.15 Å)", "energy_meV_per_magnetic_atom": 15.8}]}, "structure": {"cell": {"a": 17.046, "b": 4.584, "c": 6.106, "beta": 104.74}, "sites": [["Sc", "4i", 0.0897, 0, 0.4579], ["Sc", "4i", 0.1512, 0, 0.982], ["Sc", "4i", 0.2893, 0, 0.6854], ["Sc", "4i", 0.4784, 0, 0.2158], ["Ni", "2a", 0, 0, 0], ["Ga", "4i", 0.3166, 0, 0.2528]], "relaxed_in": "r²SCAN", "starting_structure": "a calculated one from the Alexandria database"}, "ground_state": {"method": "r²SCAN", "program": "dft", "energy_above_hull_meV_per_atom": 86}, "notes_on_the_results": {"notes": ["By their coarse meshes of k-points, the list's energies can be several meV off.", "Spins are parallel out to 7.64 Å, and opposed in all of the Ni–Ni pairs at 8.83 Å and in none at 9.17 Å. The spins form alternating (100) layers, 8.2 Å apart.", "This is the lowest state found from 36 collinear starts. The list's distances and energies, per Ni, are from rougher runs with fewer k-points, on the structure relaxed from parallel spins. With the two compared states relaxed and with the full k-points, this state lies 6.4 meV per Ni below parallel spins. The list leaves out further states, from +38 up.", "This order ends lower than in the list, after a relaxation that strains the crystal by up to 1.3% and shifts atoms by up to 0.06 Å."]}}